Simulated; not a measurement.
{"formula": "Pd5SnTe2", "space_group": "I4/mmm", "property": "one free layer's structure and bands, and the energy to peel it off the crystal", "method": {"name": "r²SCAN+rVV10", "program": "dft", "known_error": "In our tests its exfoliation energies lay within the wide scatter of measurements for three crystals and 35% under the one measurement for a fourth, and of gapless layers only graphene has been compared, whose work function it put 0.3 eV too low."}, "notes": ["The layer's values leave out spin–orbit coupling.", "The shortest contact between the crystal's layers is Te–Te.", "The layer was relaxed with about 14 Å of vacuum between its images, keeping its symmetry, and wasn't tested for distortions or unstable vibrations. Its cell is converged to about 0.3% by its stress, with any steps made between relaxations in fixed cells.", "The space group and the ground state are the bulk crystal's, as are the sizes of the errors in the later notes, though their warnings about the method hold for the layer too."], "values": {"exfoliation_energy_meV_per_Å2": 34.5, "exfoliation_energy_meV_per_atom": 69, "layer_band_gap_eV": 0.0, "layer_states_at_fermi_level_per_eV_per_atom": 0.41, "layer_work_function_eV": 4.52, "layer_magnetic_order": "none", "layer_thickness_between_outermost_nuclei_Å": 7.34, "layer_strain_when_freed_percent": 0.2, "layer_spacing_in_the_crystal_Å": 9.83, "shortest_contact_between_layers_Å": 3.75}, "structure": {"free_layer": {"layer_group_in_its_standard_setting": "p4/mmm", "cell": {"a": 4.019, "b": 4.019, "gamma": 90.0}, "columns": ["element", "x", "y", "height_Å"], "atoms": [["Pd", 0.0, 0.5, -1.954], ["Pd", 0.5, 0.0, -1.954], ["Pd", 0.0, 0.0, 0.0], ["Pd", 0.0, 0.5, 1.954], ["Pd", 0.5, 0.0, 1.954], ["Sn", 0.5, 0.5, 0.0], ["Te", 0.0, 0.0, -3.669], ["Te", 0.0, 0.0, 3.669]], "relaxed_in": "r²SCAN+rVV10"}, "bulk_crystal": {"cell": {"a": 4.011, "c": 19.665}, "sites": [["Pd", "2a", 0, 0, 0], ["Pd", "8g", 0, 0.5, 0.1002], ["Sn", "2b", 0, 0, 0.5], ["Te", "4e", 0, 0, 0.1878]], "relaxed_in": "r²SCAN+rVV10", "starting_structure": "a calculated one from the Alexandria database"}}, "ground_state": {"method": "r²SCAN+rVV10", "program": "dft", "energy_above_hull_meV_per_atom": 0, "magnetic_order": "none"}, "run_times": {"this_property": ["r²SCAN+rVV10 single point, 4 runs (8 atoms): from 15 s (196 k-points, spin-polarised, cell with vacuum) to 34 s (1,372 k-points) on 16 vCPUs (AMD EPYC), summing to 86 s.", "r²SCAN+rVV10 single point, 2 runs (8 atoms, 196 k-points, cell with vacuum): 25 s each on 4 vCPUs (AMD EPYC).", "r²SCAN+rVV10 relaxation in a fixed cell, 3 runs (8 atoms, 196 k-points, cell with vacuum, 4 steps): 11 to 16 s each on 16 vCPUs (AMD EPYC), summing to 43 s.", "r²SCAN+rVV10 single point with band energies (8 atoms, 196 k-points, bands at 77 k-points, cell with vacuum): 11 s on 16 vCPUs (AMD EPYC).", "Together these used 41 vCPU-minutes."]}}